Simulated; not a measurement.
{"step": "TiCl4* + Si* → TiCl3* + SiCl*", "face": "C49-TiSi₂(021)", "about": "Part of a network of reactions for the thermal atomic layer deposition of TiSi2 on itself. The slab was cut from the crystal at rev-vdW-DF2's lattice (a = 3.537, b = 13.585, c = 3.572 Å), and is 8.6 Å thick, with its lowest 56% of atoms held and Si outermost. In rev-vdW-DF2 it had the lowest surface energy, by only 0.1%, of 34 endings of 9 low-index faces that aren't polar, each in its smallest cell, at chemical potentials midway between those of the film's equilibria with its two neighbouring solids. In rev-vdW-DF2's tests of this slab with Cl, CO and an adatom, a finer k-mesh than the energies' moved an energy of adsorption by up to 0.010 eV (0.7%), a wider cell (where the site was the same) by 0.01 eV (0.8%), and more held layers by 0.04 eV (3.3%), where the percentages are of those energies' mean size. By rev-vdW-DF2's static energies this ending would take up more Si even at the film's Si-poor limit, so a lone fragment here binds to a face that would probably be partly covered. The solid TiSi2 of a cycle's reactions is the usual form, against which this one's static energy is -0.015 eV an atom in rev-vdW-DF2. The film is taken to be this form of the crystal, though it may grow in another, or be amorphous.", "method": "Plane-wave PAW DFT in our DFT code. rev-vdW-DF2 made the structures and vibrations, from starts that learned potentials proposed, and r²SCAN+rVV10, optB88-vdW and RPBE are single points on those structures. optB88-vdW is close kin to rev-vdW-DF2, so their agreement shows little, and RPBE has no dispersion, so it binds large fragments too weakly. A star marks what is adsorbed. Each fragment is alone in its cell on a clean face, where a film that grows is crowded and rough. Energies are electronic, with no zero-point energy unless they say so. The slab is Ti30Si60, with its lowest 50 atoms held, in a cell of 1.36 nm² by 27.5 Å, with a dipole correction. Its k-mesh is 2×2 shifted for structures and 3×3 for energies, which are extrapolated from a Gaussian smearing of 0.2 eV. Each energy had a search for lower electronic states. rev-vdW-DF2's also tested for a magnet, and the other methods have spin only where it found one. Wavenumbers are with the slab held still, so by the reduced mass the stretch of a bond to one of its atoms is too low, by up to about half where that atom is much the lighter. Reactants and products are each at their lowest found, and apart, from runs that aren't among those timed here. For a metal complex that any cycle doses, a whole silane, H2, O2, O3 and N2O, that is only among the forms in which it lands from the gas. Atoms count as bonded within 1.22 times the sum of their covalent radii plus 0.1 Å, and hollows of different stacking aren't told apart.", "search": "The learned potential PET-MAD began 18 scans and 40 guesses with the bonds half made, and refined the lowest, which it also tried at 24 other places. Another learned potential climbed from 32 copies of the lowest tops. DFT tried 3 of the lowest paths, and a lower one may exist. Moves between sites and conformers are taken to be faster than the step. One calculator jumped between all these structures, which is the likely cause of any warning on its trajectory's energy.", "known_errors": ["Against 15 barriers of small molecules on Ru, Rh, Ir and NiAl, derived from measurements (three are those of functionals that match molecular beams, one of them RPBE), the mean absolute error was 0.41 eV (46% of the mean size) in rev-vdW-DF2, 0.50 (55%) in r²SCAN+rVV10, 0.35 (39%) in optB88-vdW and 0.16 (18%) in RPBE. On average rev-vdW-DF2 put the 7 from the gas 0.56 eV (77%) too low, the 5 splittings on the surface 0.29 eV (31%) too low and the 3 recombinations 0.28 eV (22%) too high. In rev-vdW-DF2, 29 differences between them of over 0.2 eV (0.87 on average) were 58% off, and 86% had the right sign. So rev-vdW-DF2 missed our pass mark (0.2 eV and 25%, with differences under 50% off and 85% right in sign). RPBE met it. Trends between faces are barely tested. No measured case had a halogen, a precursor or a large ligand, or was on Mo or a silicide.", "In all 26 whole reactions that were checked against tabulated enthalpies (of metal halides, carbonyls and RuO₄), all four methods put the way from the gaseous precursor to the film too far uphill, by a mean 1.6 to 1.9 eV a molecule (47% to 57% of the mean size). Their spread doesn't show this error, and how it's shared among the steps is unknown.", "A random 162 steps were searched again on PET-MAD alone, about three times as hard and from another seed. In rev-vdW-DF2 its top was over 0.1 eV lower (about 14% of a typical barrier) in 24, and that much higher in 11. Only 10 of the lower ones were converged saddles that lead to the products, and those were at most 0.5 eV lower.", "As a test of the program alone, VASP made r²SCAN+rVV10 single points on the same structures for 1099 steps of smaller fragments without spin. Its barriers differed from our DFT code's by a mean 0.004 eV (0.6% of their mean size), and by at most 0.03."], "outcome": "The top is a saddle that was converged on DFT's forces, with a negative curvature along its mode. DFT relaxations from its two sides gave the structures before and after it. Those could stop at 0.05 eV/Å, so either may be a shelf and no true minimum. It's the highest point of a path of several stages, not all of which DFT followed.", "top_above_the_reactants_eV": {"rev-vdW-DF2": 0.27, "r²SCAN+rVV10": 0.34, "optB88-vdW": 0.39, "RPBE": 0.72, "range": "0.45 eV, 105% of their mean size (0.12 eV without RPBE)"}, "reaction_energy_eV": {"rev-vdW-DF2": -1.22, "r²SCAN+rVV10": -1.34, "optB88-vdW": -1.06, "RPBE": -0.39, "range": "0.95 eV, 95% of their mean size (0.28 eV without RPBE)", "signs": "agree"}, "rates": {"about": "By transition-state theory, at kT/h over the highest in free energy of the top and the two sides, with no tunnelling, diffusion or count of equivalent paths. Where two fragments meet, a constant is per site, and is to be multiplied by both coverages. The adsorbate's atoms vibrate harmonically on a rigid slab, with imaginary modes and those under 50 cm⁻¹ raised to that, which understates the entropy of what is loosely bound.", "°C": [200, 300, 400], "forward": {"rev-vdW-DF2_zero_point_change_to_the_top_eV": -0.01, "rev-vdW-DF2_prefactor_over_the_top_at_300_°C_per_s": "3.2e+11", "log10_rate_constant_per_s": {"rev-vdW-DF2": [8.7, 9.2, 9.5], "r²SCAN+rVV10": [8.0, 8.6, 9.0], "optB88-vdW": [7.4, 8.1, 8.6], "RPBE": [3.9, 5.2, 6.1], "range": [4.8, 4.0, 3.4], "range_without_RPBE": [1.3, 1.1, 0.9]}}, "backward": {"rev-vdW-DF2_zero_point_change_to_the_top_eV": -0.02, "rev-vdW-DF2_prefactor_over_the_top_at_300_°C_per_s": "1.5e+13", "log10_rate_constant_per_s": {"rev-vdW-DF2": [-2.5, 0.2, 2.2], "r²SCAN+rVV10": [-4.5, -1.4, 0.8], "optB88-vdW": [-2.1, 0.6, 2.5], "RPBE": [1.4, 3.5, 5.0], "range": [5.9, 4.9, 4.2], "range_without_RPBE": [2.4, 2.0, 1.7]}}}, "in_rev-vdW-DF2": {"apart": {"TiCl4*": "no bond to the slab", "Si*": "Si to 2 Si and 2 Ti", "TiCl3*": "Ti to 2 Si and 2 Ti; Cl to 2 Ti (×2)", "SiCl*": "Si to 4 Si and 2 Ti"}, "along_the_path": {"before": {"eV_against_the_top_on_the_structures_mesh": -0.34, "parting_Ti1–Cl2_Å": 2.54, "forming_Cl2–Si6_Å": 3.05, "bonded": "Ti to 1 Si; Cl to 1 Si; Cl to 1 Ti; Si to 3 Si and 1 Ti"}, "top": {"eV_against_the_top_on_the_structures_mesh": 0.0, "parting_Ti1–Cl2_Å": 2.74, "forming_Cl2–Si6_Å": 2.24, "bonded": "Ti to 1 Si; Cl to 1 Ti; Si to 2 Si and 1 Ti"}, "after": {"eV_against_the_top_on_the_structures_mesh": -0.48, "parting_Ti1–Cl2_Å": 4.2, "forming_Cl2–Si6_Å": 2.34, "bonded": "Ti to 1 Si; Cl to 1 Si; Cl to 1 Ti; Si to 2 Si and 1 Ti"}}, "at_the_top": {"bonds_to_the_slab_Å": {"Ti1–Si(s)": [2.8], "Cl5–Ti(s)": [2.69], "Si6–Si(s)": [2.44, 2.47], "Si6–Ti(s)": [2.55]}, "own_bonds_Å": {"Ti1–Cl2": 2.74, "Ti1–Cl3": 2.23, "Ti1–Cl4": 2.22, "Ti1–Cl5": 2.28, "Ti1–Si6": 2.54, "Cl2–Si6": 2.24}, "bader_charge_e": -0.49, "bader_charges_e": {"Ti1": 1.7, "Cl2": -0.66, "Cl3": -0.55, "Cl4": -0.52, "Cl5": -0.62, "Si6": 0.16}, "work_function_eV": {"clean": 4.95, "with_it": 5.46}, "d_band_centre_of_the_bonded_atoms_when_clean_eV": 1.01, "largest_move_of_a_slab_atom_Å": 0.22, "wavenumbers_cm-1": "27i 37 48 52 57 76 103 110 122 138 146 176 233 287 334 385 392 439", "structure_Å": "Ti1 0.00 0.00 2.44; Cl2 -1.16 -2.47 2.67; Cl3 -2.02 0.81 2.91; Cl4 1.28 -0.57 4.16; Cl5 1.20 1.85 1.85; Si6 0.31 -2.09 1.03; Si(s) -0.56 -0.23 -0.29; Ti(s) 1.27 1.82 -0.84; Ti(s) -0.32 -2.73 -1.35; Si(s) 2.37 -2.52 -0.26"}}, "notes": ["TiCl4* is taken as it lands from the gas, with no full bond from its Ti to the slab. A form with one may be much lower, and may be the one in which it lands on another face."], "doubts": ["Some of these results are doubtful; see the notes after them."], "notes_on_the_results": {"doubts": ["TiCl3* moves an atom of the slab by 1.33 Å, so it doesn't simply lie on the face as that was cut."]}, "run_times": ["a search for a fragment's poses with the learned potential PET-MAD (95 atoms): 614 s on 16 vCPUs (Intel Xeon).", "a search for a step's saddles with the learned potential PET-MAD (96 atoms): 3,537 s on 16 vCPUs (Intel Xeon).", "rev-vdW-DF2 search for a saddle and its ends in our DFT code, with the learned potential PET-MAD choosing the steps (96 atoms): 3,693 s on 16 vCPUs (Intel Xeon).", "rev-vdW-DF2 relaxation of a slab in our DFT code (90 atoms): 52 s on 16 vCPUs (Intel Xeon).", "rev-vdW-DF2 single point on a slab in our DFT code, with a search for lower electronic states, 3 runs (90 to 96 atoms): 22 to 496 s each on 16 vCPUs (AMD EPYC, Intel Xeon).", "r²SCAN+rVV10 single point on a slab in our DFT code, with a search for lower electronic states, 2 runs (90 to 96 atoms): 124 to 213 s each on 16 vCPUs (AMD EPYC).", "optB88-vdW single point on a slab in our DFT code, with a search for lower electronic states, 2 runs (90 to 96 atoms): 40 to 68 s each on 16 vCPUs (AMD EPYC, Intel Xeon).", "RPBE single point on a slab in our DFT code, with a search for lower electronic states, 2 runs (90 to 96 atoms): 33 to 38 s each on 16 vCPUs (AMD EPYC).", "searches for saddles and their ends with a learned potential, and not DFT (96 atoms): 19 s on one shared H100.", "rev-vdW-DF2 force constants of an adsorbate by finite differences in our DFT code (96 atoms): 979 s on 16 vCPUs (Intel Xeon)."]}